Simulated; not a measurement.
{"formula": "SrAu3Sn", "space_group": "I4mm", "property": "Mössbauer parameters", "of": {"nucleus": "197Au"}, "method": {"name": "r²SCAN", "program": "dft", "known_error": "Those of linear gold(I) were 11 to 38% too small, and those of square-planar gold(III) up to 1.9 mm/s off, most of all where the measured one is near zero."}, "notes": ["Spin–orbit coupling is left out, which can move the gradients at and beside Au and Sn. In our tests it moved some heavy elements' by next to nothing, and Bi's in Bi₂Se₃ by over half.", "The line was fitted to shifts from −1.47 to +2.45 mm/s, so one outside that range may be further off."], "values": {"sites": {"Au1": {"isomer_shift_mm_per_s": null, "quadrupole_splitting_mm_per_s": -0.69, "Vzz_1e21_V_per_m2": -6.48, "asymmetry": 0, "Vzz_axis": "along c (towards a neighbouring Sn)"}, "Au2": {"isomer_shift_mm_per_s": null, "quadrupole_splitting_mm_per_s": 1.97, "Vzz_1e21_V_per_m2": 18.6, "asymmetry": 0.04, "Vzz_axis": "along c"}}}, "structure": {"cell": {"a": 5, "c": 9.781}, "sites": [["Sr", "2a", 0, 0, 0], ["Au", "2a", 0, 0, 0.3662], ["Au", "4b", 0, 0.5, 0.243], ["Sn", "2a", 0, 0, 0.6361]], "relaxed_in": "r²SCAN", "starting_structure": "a calculated one from the Alexandria database"}, "ground_state": {"method": "r²SCAN", "program": "dft", "energy_above_hull_meV_per_atom": 36, "magnetic_order": "none"}, "notes_on_the_results": {"notes": ["The parameters are for atoms at rest. Velocities are for the γ ray of 77.3 keV. The splitting has the sign of eQVzz, for the ground level's tabulated quadrupole moment Q of +547 mb (Stone, IAEA, INDC(NDS)-0833, 2021). A site's number counts its element's sites in the structure's order.", "At Au1 the isomer shift comes out as +2.85 mm/s.", "At Au2 the isomer shift comes out as +3.18 mm/s.", "By Löwdin's projections in the DFT code, Au1's d orbitals hold 9.72 electrons, and dxy + dx²−y² − (dxz + dyz)/2 − dz² is +0.04, with z along the axis of Vzz; Au2's d orbitals hold 9.71 electrons, and dxy + dx²−y² − (dxz + dyz)/2 − dz² is −0.03, with z along the axis of Vzz. These counts move charge from anions to cations, so they compare only between sites with like neighbours, and to about 0.03 electron. A positive imbalance makes Vzz more positive, but uneven p orbitals, which aren't counted, often outweigh it.", "The isomer shift is against a source in Pt, from the density at the nucleus by a straight line that is fitted to the measured shifts of 12 sites. It misses those by nearly a fifth of their range, so the shift isn't given as a value."]}, "run_times": {"this_property": ["r²SCAN single point with electric field gradients (5 atoms, 3,456 k-points): 3.0 min on 4 vCPUs (Intel Xeon).", "r²SCAN single point with electric field gradients on a coarser k-mesh as a check (5 atoms, 1,600 k-points): 35 s on 4 vCPUs (Intel Xeon).", "r²SCAN single point (5 atoms, 800 k-points): 17 s on 4 vCPUs (AMD EPYC).", "Together these used 15 vCPU-minutes."]}}